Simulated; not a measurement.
{"formula": "MgIr2Al3", "space_group": "Cmmm", "property": "electric field gradients and quadrupole couplings", "method": {"name": "r²SCAN", "program": "dft", "known_error": "These runs use's own PAW data, which differ from the ground state's."}, "notes": ["The gradients are for atoms at rest. Vzz is the tensor's principal value of largest size. A coupling is the size of eQVzz/h, for the isotope's tabulated quadrupole moment Q (Stone, IAEA, INDC(NDS)-0833, 2021). A site's number counts its element's sites in the structure's order.", "Spin–orbit coupling is left out, which can move the gradients at and beside Ir. In our tests it moved some heavy elements' by next to nothing, and Bi's in Bi₂Se₃ by over half."], "caution": "Some of these results are doubtful; see the notes after them.", "structure": {"cell": {"a": 8.419, "b": 8.9, "c": 2.816}, "sites": [["Mg", "2a", 0, 0, 0], ["Ir", "4j", 0, 0.2657, 0.5], ["Al", "2b", 0.5, 0, 0], ["Al", "4e", 0.25, 0.25, 0]], "relaxed_in": "r²SCAN", "starting_structure": "a calculated one from the Alexandria database"}, "values": {"sites": {"Mg": {"Vzz_1e21_V_per_m2": 4.27, "asymmetry": 0.5, "isotope": "25Mg", "quadrupole_coupling_size_MHz": 20.6, "highest_NQR_line_MHz": 5.9}, "Ir": {"Vzz_1e21_V_per_m2": -19.1, "asymmetry": 0.24, "Vzz_axis": "along c (towards a neighbouring Ir)", "isotope": "191Ir", "quadrupole_coupling_size_MHz": 376, "highest_NQR_line_MHz": 190}, "Al1": {"Vzz_1e21_V_per_m2": 7.12, "asymmetry": 0.47, "isotope": "27Al", "quadrupole_coupling_size_MHz": 25.3, "highest_NQR_line_MHz": 7.28}, "Al2": {"Vzz_1e21_V_per_m2": 6.72, "asymmetry": 0.58, "isotope": "27Al", "quadrupole_coupling_size_MHz": 23.8, "highest_NQR_line_MHz": 6.76}}}, "ground_state": {"method": "r²SCAN", "program": "dft", "energy_above_hull_meV_per_atom": 83, "magnetic_order": "none"}, "notes_on_the_results": {"notes": ["By Löwdin's projections in the DFT code, Ir's d orbitals hold 8.33 electrons, and dxy + dx²−y² − (dxz + dyz)/2 − dz² is +0.11, with z along the axis of Vzz. These counts move charge from anions to cations, so they compare only between sites with like neighbours, and to about 0.03 electron. A positive imbalance makes Vzz more positive, but uneven p orbitals, which aren't counted, often outweigh it.", "The gradient at Ir is less sure than the known error says.", "At Mg, Al1 and Al2, a coarser mesh of k-points may change the gradient by up to a quarter, or by 0.04 × 10²¹ V/m² where it is small.", "The remaining notes are on the crystal's structure and ground state.", "The crystal's relaxation began in space group Cmcm with 12 atoms in the primitive cell, and ended within 0.03 Å of the higher symmetry of space group Cmmm."]}, "run_times": {"this_property": ["r²SCAN single point with electric field gradients (6 atoms, 3,920 k-points): 1.7 min on 4 vCPUs (Intel Xeon).", "r²SCAN single point with electric field gradients on a coarser k-mesh as a check (6 atoms, 1,872 k-points): 47 s on 4 vCPUs (Intel Xeon).", "r²SCAN single point (6 atoms, 832 k-points): 20 s on 4 vCPUs (Intel Xeon).", "Together these used 11 vCPU-minutes."]}}